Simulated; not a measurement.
{"formula": "K3OsH7", "space_group": "Fmm2", "property": "electric field gradients and quadrupole couplings", "method": {"name": "r²SCAN", "program": "dft", "known_error": "These runs use's own PAW data, which differ from the ground state's."}, "notes": ["The gradients are for atoms at rest. Vzz is the tensor's principal value of largest size. A coupling is the size of eQVzz/h, for the isotope's tabulated quadrupole moment Q (Stone, IAEA, INDC(NDS)-0833, 2021). A site's number counts its element's sites in the structure's order.", "Spin–orbit coupling is left out, which can move the gradients at and beside Os. In our tests it moved some heavy elements' by next to nothing, and Bi's in Bi₂Se₃ by over half.", "We haven't compared a gradient at Os with measurement, so the known error doesn't cover it.", "Our tests had no ²H.", "The remaining notes are on the crystal's structure and ground state.", "The gap in r²SCAN is typically 20 to 30% too narrow, by our tests.", "With spin–orbit coupling a gap in r²SCAN is usually too narrow, so it needn't be nearer the real one than the gap without."], "caution": "Some of these results are doubtful; see the notes after them.", "values": {"sites": {"K1": {"Vzz_1e21_V_per_m2": -0.71, "asymmetry": 0.84, "isotope": "39K", "quadrupole_coupling_size_MHz": 1.03, "highest_NQR_line_MHz": 0.573}, "K2": {"Vzz_1e21_V_per_m2": -0.91, "asymmetry": 0.19, "isotope": "39K", "quadrupole_coupling_size_MHz": 1.32, "highest_NQR_line_MHz": 0.666}, "Os": {"Vzz_1e21_V_per_m2": -14.0, "asymmetry": 0.11, "Vzz_axis": "along b (towards a neighbouring H)", "isotope": "189Os", "quadrupole_coupling_size_MHz": 292, "highest_NQR_line_MHz": 146}, "H1": {"Vzz_1e21_V_per_m2": 1.36, "asymmetry": 0.12, "isotope": "2H", "quadrupole_coupling_size_MHz": 0.094, "highest_NQR_line_MHz": 0.073}, "H2": {"Vzz_1e21_V_per_m2": 1.16, "asymmetry": 0.0, "isotope": "2H", "quadrupole_coupling_size_MHz": 0.08, "highest_NQR_line_MHz": 0.06}, "H3": {"Vzz_1e21_V_per_m2": 1.37, "asymmetry": 0.04, "isotope": "2H", "quadrupole_coupling_size_MHz": 0.095, "highest_NQR_line_MHz": 0.072}, "H4": {"Vzz_1e21_V_per_m2": 1.37, "asymmetry": 0.1, "isotope": "2H", "quadrupole_coupling_size_MHz": 0.094, "highest_NQR_line_MHz": 0.073}}}, "structure": {"cell": {"a": 8.327, "b": 8.837, "c": 8.149}, "sites": [["K", "4a", 0, 0, 0], ["K", "8b", 0.25, 0.25, 0.2358], ["Os", "4a", 0, 0, 0.4804], ["H", "4a", 0, 0, 0.6873], ["H", "8c", 0, 0.1955, 0.4808], ["H", "8d", 0.1141, 0, 0.3138], ["H", "8d", 0.193, 0, 0.5388]], "relaxed_in": "r²SCAN", "starting_structure": "a calculated one from the Alexandria database"}, "ground_state": {"method": "r²SCAN", "program": "dft", "energy_above_hull_meV_per_atom": 8, "magnetic_order": "none"}, "notes_on_the_results": {"notes": ["By Löwdin's projections in the DFT code, Os's d orbitals hold 7.27 electrons, and dxy + dx²−y² − (dxz + dyz)/2 − dz² is −0.59, with z along the axis of Vzz. These counts move charge from anions to cations, so they compare only between sites with like neighbours, and to about 0.03 electron. A positive imbalance makes Vzz more positive, but uneven p orbitals, which aren't counted, often outweigh it.", "Where the asymmetry is near 1, Vzz's sign and axis say little.", "The remaining notes are on the crystal's structure and ground state.", "The crystal lies 8 meV per atom above another structure of this formula, one built by analogy with a form of Na₃OsH₇, in space group P4_2/mnm."]}, "run_times": {"this_property": ["r²SCAN single point with electric field gradients (11 atoms, 245 k-points): 23 s on 4 vCPUs (Intel Xeon).", "r²SCAN single point (11 atoms, 245 k-points): 18 s on 4 vCPUs (Intel Xeon).", "Together these used 2.7 vCPU-minutes."]}}